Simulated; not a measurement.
{"formula": "InN", "space_group": "P6_3mc", "property": "a dopant's or impurity's charge states, levels and formation energy", "of": {"defect": "Cl on N's site"}, "series": ["Guests on N's site in InN (P6_3mc)", "Cl on N's site in different crystals"], "results": {"r²SCAN": {"method": {"name": "r²SCAN supercell at one k-point, searched from several starting structures in PBEsol, corrected for its size, and set against HSE06's band edges, with the energies of the states that are stable or nearly so from a larger supercell of 140 atoms at four k-points", "program": "VASP 6.6.1 for the supercells and the alignment of the band edges, and our DFT code for the host's permittivities, gap in HSE06 and competing phases, with our own scripts for the search, the relaxations and the size correction", "known_error": "As it's run here, against 16 measured levels of s and p elements on a site (12 in Si or Ge), this method was 0.09 eV off on average, or 7% of the gap (34% at worst), where guessing mid-gap is 31% off. That passed our mark. It gave no value for 2 more. For impurities of all sorts it missed our pass mark in Ge, since it lacked over a fifth of the levels and it often mistook the change from one guest to another: 29 levels were 24% of the gap off on average, and mostly too high. The tests of the method as it's run here weren't blind: the calculation, and our rules for which values count, were refined after results on those cases had been seen, though nothing was fitted to them. Formation energies were checked only for 8 interstitial 3d metals in Si, and were 0.43 eV (16%) from measured ones on average, and mostly too low.", "formation_energies": "They are VASP's, all lowered by 0.23 eV, which is our DFT code's difference from it on single points at a charge of +2, each with its own elements. That is because VASP's PAW files here are lighter."}, "values": {"host_band_gap_in_HSE06_eV": 0.68, "stable_charges": [2, 1, 0], "further_charges_may_be_stable": true, "transition_levels": [{"charges": "+2/+1", "rests_on": "a hydrogen-like model with r²SCAN's band mass", "above_valence_band_eV": 0.66, "below_conduction_band_eV": 0.02, "kind": "shallow donor"}, {"charges": "+1/0", "rests_on": "a hydrogen-like model with r²SCAN's band mass", "above_valence_band_eV": 0.67, "below_conduction_band_eV": 0.01, "kind": "shallow donor"}], "formation_energy_with_fermi_level_at_valence_band_top_eV": {"+2": -1.32, "+1": -0.66, "0": 0.01}, "formation_energy_with_fermi_level_in_mid_gap_eV": -0.64, "growth_for_these_energies": {"chemical_potentials_from_elements_at_0_K_eV": {"Cl": -1.95, "N": -0.2}, "in_equilibrium_with": ["elemental In", "solid In₇Cl₉ from the Materials Project"]}}, "bader_charges": {"method": "Bader's partition of r²SCAN's density in our DFT code, on VASP's structures and spins, in units of e. They are usually much smaller than formal charges.", "by_the_cell's_charge": {"+2": {"guest": -0.68, "atom_that_it_replaces": -1.56, "nearest_neighbours": [{"element": "In", "count": 4, "mean_charge": 1.53, "in_the_perfect_crystal": 1.56}]}}}, "second_code": {"method": "Our DFT code repeated the stable states in r²SCAN as single points on VASP's structures and spins, with its own PAW files and its own energies of the elements. It then searched each for a lower electronic state, with the spin free and the atoms held. The structures, the band edges, any change in a larger supercell and any hydrogen-like estimate are taken from the first calculation, so those aren't checked.", "formation_energy_from_the_elements_in_mid_gap": {"dft_eV": -2.39, "difference_as_percent": -10.8}, "search_by_charge": {"+2": "It found no state more than 0.05 eV lower."}}}, "HSE06": {"method": {"name": "HSE06 supercell at one k-point, with the atoms relaxed from where r²SCAN left them after a search in PBEsol, and corrected for its size, with r²SCAN's changes of energy in a larger supercell of 140 atoms at four k-points", "program": "Our DFT code, after the semilocal runs in VASP 6.6.1, with our own scripts for the search, the relaxations and the size correction", "known_error": "As it's run here, against 18 measured levels of s and p elements on a site (13 in Si or Ge), this method was 0.08 eV off on average, or 9% of the gap (36% at worst), and mostly too high, where guessing mid-gap is 32% off. That passed our mark. For impurities of all sorts it missed our pass mark in Ge, since it lacked over a fifth of the levels and it often mistook the change from one guest to another: 30 levels were 24% of the gap off on average, and mostly too high. The tests of the method as it's run here weren't blind: the calculation, and our rules for which values count, were refined after results on those cases had been seen, though nothing was fitted to them."}, "values": {"host_band_gap_eV": 0.68, "stable_charges": [2, 1, 0], "further_charges_may_be_stable": true, "transition_levels": [{"charges": "+2/+1", "rests_on": "a hydrogen-like model with r²SCAN's band mass", "above_valence_band_eV": 0.66, "below_conduction_band_eV": 0.02, "kind": "shallow donor"}, {"charges": "+1/0", "rests_on": "a hydrogen-like model with r²SCAN's band mass", "above_valence_band_eV": 0.68, "below_conduction_band_eV": 0.0, "kind": "shallow donor"}]}}, "DD-RSH-CAM": {"method": {"name": "DD-RSH-CAM supercell at one k-point, with the atoms relaxed from where r²SCAN left them after a search in PBEsol, and corrected for its size, with r²SCAN's changes of energy in a larger supercell of 140 atoms at four k-points", "program": "Our DFT code, after the semilocal runs in VASP 6.6.1, with our own scripts for the search, the relaxations and the size correction", "known_error": "As it's run here, against 16 measured levels of s and p elements on a site (13 in Si or Ge), this method was 0.10 eV off on average, or 10% of the gap (42% at worst), and mostly too high, where guessing mid-gap is 31% off. That passed our mark. It gave no value for 2 more. For impurities of all sorts it missed our pass mark in Ge, since it lacked over a fifth of the levels and it often mistook the change from one guest to another: 30 levels were 23% of the gap off on average, and mostly too high. The tests of the method as it's run here weren't blind: the calculation, and our rules for which values count, were refined after results on those cases had been seen, though nothing was fitted to them."}, "values": {"host_band_gap_eV": 0.68, "stable_charges": [2, 1, 0], "further_charges_may_be_stable": true, "transition_levels": [{"charges": "+2/+1", "rests_on": "a hydrogen-like model with r²SCAN's band mass", "above_valence_band_eV": 0.66, "below_conduction_band_eV": 0.02, "kind": "shallow donor"}, {"charges": "+1/0", "rests_on": "a hydrogen-like model with r²SCAN's band mass", "above_valence_band_eV": 0.68, "below_conduction_band_eV": 0.0, "kind": "shallow donor"}]}}}, "formation_energy_from_the_elements_in_mid_gap": {"about": "The guest comes from its element at 0 K, and any atom that it replaces returns to its own, so no compound limits their chemical potentials. The Fermi level is in the middle of HSE06's gap, and each method has its own lowest charge there. The elements have r²SCAN's structures and magnetic orders in each method, but for weak moments and moves worth under 0.05 eV, and any change that r²SCAN found in a larger supercell is added in each. Unless it's noted otherwise, the r²SCAN and rev-vdW-DF2 values are VASP's, shifted by our DFT code's difference from it on single points in r²SCAN. The HSE06 value comes from the same code and supercells as its levels, with no dispersion forces. The rev-vdW-DF2 value comes from single points in VASP on r²SCAN's structures and spins, at each charge within 0.5 eV of the lowest in r²SCAN. HSE06's and rev-vdW-DF2's formation energies haven't been checked against measurements. The shift of VASP's values is 0.23 eV downwards.", "r²SCAN": {"program": "VASP, shifted towards our DFT code", "charge": 2, "energy_eV": -2.39}, "HSE06": {"program": "our DFT code", "charge": 2, "energy_eV": -2.42, "by_charge_with_fermi_level_at_valence_band_top_eV": {"+2": -3.1}}, "rev-vdW-DF2": {"program": "VASP, shifted towards our DFT code", "charge": 2, "energy_eV": -2.2}, "agreement": {"on_the_sign": "they agree", "spread_eV": 0.22, "spread_as_percent_of_the_mean_size": 9}}, "explaining_quantities": {"about": "These are for the first supercell, and the charges that came out stable, except those whose energy is only an estimate. Each functional relaxes from the last one's structure, and stops once it's predicted to gain under 8 meV more (16 in r²SCAN, after its first step), so distances may be a few hundredths of an Å off its own minimum, or still the last one's. One k-point can split bonds that should be equal, by as much as 6% for a soft centre in a narrow gap, and so a splitting of that size doesn't show a real distortion. A guest's move off its site may be false too. Orbitals are Kohn–Sham ones at the supercell's one k-point, which misses the band edges, and count from that functional's own valence-band top with no correction for the cell's charge, so they aren't transition levels. The nearest atoms needn't all be bonded.", "host_band_edges_on_r²SCAN's_structure_with_the_mean_potentials_aligned": {"r²SCAN": {"valence_band_top_eV": 0.0, "conduction_band_bottom_eV": 0.08}, "HSE06": {"valence_band_top_eV": -0.49, "conduction_band_bottom_eV": 0.19}}, "host_static_permittivity_in_HSE06_principal_values": [12.0, 12.0, 13.5], "r²SCAN": {"moments_and_shares": "within VASP's atomic spheres", "nearest_atoms_of_the_replaced_atom_Å": {"In": [2.16, 2.16, 2.16, 2.17]}, "by_charge": {"+2": {"nearest_atoms_Å": {"In": [2.59, 2.59, 2.6, 2.66]}, "guest_off_its_site_Å": 0.07, "largest_move_of_a_host_atom_Å": 0.56, "the_cell's_moment_μB": 0, "highest_filled_orbital": {"eV": -0.2, "percent_on_the_guest": 0}, "lowest_empty_orbital": {"eV": 1.27, "percent_on_the_guest": 1}}}}, "HSE06": {"moments_and_shares": "Hirshfeld's and Voronoi's, in our DFT code", "nearest_atoms_of_the_replaced_atom_Å": {"In": [2.16, 2.16, 2.16, 2.17]}, "by_charge": {"+2": {"nearest_atoms_Å": {"In": [2.57, 2.58, 2.58, 2.65]}, "guest_off_its_site_Å": 0.07, "largest_move_of_a_host_atom_Å": 0.56, "the_cell's_moment_μB": 0, "highest_filled_orbital": {"eV": -0.26, "percent_on_the_guest": 0}, "lowest_empty_orbital": {"eV": 1.88, "percent_on_the_guest": 1}}}}, "DD-RSH-CAM": {"moments_and_shares": "Hirshfeld's and Voronoi's, in our DFT code", "nearest_atoms_of_the_replaced_atom_Å": {"In": [2.16, 2.16, 2.16, 2.17]}, "by_charge": {"+2": {"nearest_atoms_Å": {"In": [2.57, 2.57, 2.58, 2.65]}, "guest_off_its_site_Å": 0.08, "largest_move_of_a_host_atom_Å": 0.56, "the_cell's_moment_μB": 0, "highest_filled_orbital": {"eV": -0.28, "percent_on_the_guest": 0}, "lowest_empty_orbital": {"eV": 2.05, "percent_on_the_guest": 1}}}}}, "structure": {"host": {"relaxed_in": "r²SCAN", "relaxed_by": "our DFT code", "cell": {"a": 3.547, "c": 5.722}, "sites": [["In", "2b", "1/3", "2/3", 0], ["N", "2b", "1/3", "2/3", 0.3794]], "starting_structure": "a measured one from the Crystallography Open Database"}, "defect_in_r²SCAN": {"supercell_vectors_Å": [[10.642, 0.0, 0.0], [5.321, 9.217, 0.0], [0.0, 0.0, 11.444]], "the_16_nearest_atoms_from_the_guest_by_charge_Å": {"+2": [["In", -0.01, 2.42, 0.92], ["In", 2.09, -1.22, 0.92], ["In", -2.1, -1.22, 0.92], ["In", 0.01, 0.0, -2.66], ["N", -1.8, -1.04, -2.86], ["N", 0.0, 2.09, -2.86], ["N", 1.82, -1.05, -2.86], ["N", 1.79, 3.07, 0.05], ["N", 3.56, 0.01, 0.05], ["N", -1.8, 3.08, 0.05], ["N", -3.57, 0.01, 0.05], ["N", -1.77, -3.1, 0.05], ["N", 1.77, -3.1, 0.05], ["N", -1.78, -1.03, 3.0], ["N", 1.79, -1.03, 3.0], ["N", 0.0, 2.07, 3.0]]}}}, "notes": {"on all the methods": ["Charges from +2 to 0 were calculated, in a supercell of 72 atoms whose images lie 10.6 Å apart. There, at one mean-value k-point, away from Γ, VASP relaxed 15 defect structures with PBEsol, and then, with r²SCAN, the best at each charge that the defect held. A relaxation stops, often at its first step in the second functional, once it is predicted to gain under 4 meV more in the first or 8 meV in the second (16 after its first step), and that gain is counted. One that runs out of steps may have up to 50 meV left. The size correction (after Kumagai and Oba) uses a static permittivity of 12.0 to 13.5 by axis, from our DFT code's perturbation theory with HSE06. That permittivity may not be converged. Of the structures in PBEsol, 4 began from random distortions, at a charge of +2. Where PBEsol left other forms near the best there, the lowest few were relaxed in r²SCAN too. That stage found no clearly lower state that is counted.", "No run was made at a negative charge, since the search stops where PBEsol shows no level of the defect's own for more electrons, so such a state isn't ruled out.", "With so narrow a gap in r²SCAN the bands are far from parabolic, so the band mass is rough, and so is a shallow level's depth.", "Only the nearest neighbours are listed, so longer bonds may be left out.", "Every value leaves out spin–orbit coupling.", "The host was relaxed with its symmetry kept. On a coarser k-mesh that both codes took, VASP's gap with the supercell's PAW files differs from our DFT code's in HSE06 by −0.010 eV (−1.4%), and in DD-RSH-CAM by +0.002 eV (+0.3%).", "DD-RSH-CAM's share of exact exchange comes from the electronic permittivity in HSE06, since r²SCAN nearly closes the gap, and wasn't made self-consistent. Fitted to the screening in the random-phase approximation on r²SCAN's bands, its inverse range is 1.35 Å⁻¹.", "The search can still miss a lower structure. In 91 settled defects of a random sample, twelve further random starting structures at each charge that they held lowered the least energy at some Fermi level by over 0.1 eV in 11, in r²SCAN's first supercell. The median of those falls was 0.4 eV (17% of the gap), and the largest 1.9 eV. Counting unstable charges too, 27 of 424 states fell by over 0.1 eV. This record's values include no such further random structures.", "To scale any error here, 0.1 eV is 15% of this crystal's gap in HSE06. The tests and other runs of ours that the methods' notes cite mostly used earlier builds of the programs."], "on r²SCAN": ["Aligned by the mean electrostatic potential, HSE06's valence-band top lies 0.49 eV below r²SCAN's, and its conduction-band bottom 0.11 eV above r²SCAN's, whose gap is 0.08 eV with the supercell's settings. Unless it is said below, a deep level stays put while those edges move, so its depth changes by that edge's shift.", "With r²SCAN, VASP also relaxed the states that are stable or nearly so in a larger supercell, of 140 atoms whose images lie 13.6 Å apart, and corrected them likewise. That changed their energies by −0.18 eV at +2. In that cell they and the perfect crystal were last relaxed with four k-points in place of one, which by itself changed their energies by up to 0.01 eV. The results include those changes, while the structures are the first cell's. Any other charge takes the change of the nearest one that was repeated. Counting from the valence-band top, the first cell alone gave (+2/+1) shallow, about 0.021 eV from the conduction-band bottom by a hydrogen-like model; (+1/0) shallow, under 0.01 eV from the conduction-band bottom by a hydrogen-like model. A still larger cell might move the formation energy by up to as much again, either way.", "The level (+2/+1) is shallow: no deeper state of its electron was found by a search that began in PBEsol, and a hydrogen-like model with a calculated band mass of 0.062 free-electron masses binds it by roughly 0.021 eV. The level (+1/0) is shallow: no deeper state of its electron was found by a search that began in PBEsol, and a hydrogen-like model with a calculated band mass of 0.062 free-electron masses binds it by under 0.01 eV.", "By these energies the crystal can't form from N₂ at 1000 K and 1 bar (−1.03 eV for N), so the growth that needs the least of that gas is taken, whether or not it is the best.", "With the Fermi level less than 0.66 eV above the valence-band top its energy is below zero, so it would form until it had pushed the Fermi level back.", "The supercell's shape and volume were held, and the strain around this Cl reaches its images, so the formation energies may be too high or too low.", "The chemical potentials rest on energies at 0 K in r²SCAN, by our DFT code, of the elements, the host and any competing phases, each relaxed within its symmetry and searched for lower magnetic states in small cells. Those phases were picked from lists of known and predicted crystals by earlier calculations and learned potentials' estimates, so one may have been missed. Unmeasured cells that seem to be only the host with a little of the guest weren't counted."], "on HSE06": ["Our DFT code then relaxed the perfect cell and two of the defect's structures in HSE06, on the same lattice. The perfect cell's atoms hardly moved. The valence-band top and the gap of 0.68 eV are HSE06's by our DFT code for the crystal's own cell, whose atoms were relaxed likewise, but on a k-mesh and with its symmetry kept. That hardly changed the gap.", "At each structure's end our DFT code searched for a lower electronic state, with the net spin free. The atoms were held in that search, so it can miss a state that is lower only once they have moved. For the states that count it found none more than 0.03 eV lower.", "With r²SCAN, VASP also relaxed the states that are stable or nearly so in a larger supercell, of 140 atoms whose images lie 13.6 Å apart, and corrected them likewise. That changed their energies by −0.18 eV at +2. In that cell they and the perfect crystal were last relaxed with four k-points in place of one, which by itself changed their energies by up to 0.01 eV. HSE06 wasn't run in that cell, and its energies at those charges are given the same changes. Any other charge takes the change of the nearest one that was repeated.", "As the Fermi level rises through the gap, the defect's charge goes from +2 to +1, then 0. (+2/+1) is shallow: no deeper state of its electron was found, and a hydrogen-like model with a calculated band mass of 0.062 free-electron masses binds it by roughly 0.021 eV. (+1/0) is shallow: no deeper state of its electron was found, and a hydrogen-like model with a calculated band mass of 0.062 free-electron masses binds it by under 0.01 eV. No negative state was found to be stable in the gap.", "Counting from the valence-band top, the study from r²SCAN's energies, in the same gap, has (+2/+1) shallow, about 0.021 eV from the conduction-band bottom by a hydrogen-like model; (+1/0) shallow, under 0.01 eV from the conduction-band bottom by a hydrogen-like model.", "In HSE06 some of the charge is in a band at a charge of +1, so that state is left out.", "The defect's own relaxation in HSE06 gained 0.01 eV at +2.", "These further numbers aren't settled. A state at a charge of +1 isn't counted, since some of the charge is in a band. If it is counted, then by HSE06's own states, at +2 and +1, (+2/+1) lies 0.78 eV inside the conduction band. The energy of so spread an electron depends on the cell. At its one k-point, the perfect crystal's lowest empty level lies 1.30 eV above the conduction-band bottom, and the electron gains up to 0.12 eV by exchange with itself.", "A shallow level's depth isn't the hybrid's own, since the model takes the mass and permittivity that the study in r²SCAN used."], "on DD-RSH-CAM": ["Our DFT code then relaxed the perfect cell and two of the defect's structures in DD-RSH-CAM, on the same lattice. The perfect cell's atoms hardly moved. The valence-band top and the gap of 0.68 eV are DD-RSH-CAM's by our DFT code for the crystal's own cell, whose atoms were relaxed likewise, but on a k-mesh and with its symmetry kept. That hardly changed the gap. DD-RSH-CAM's share of exact exchange falls from 100% at short range to 14% at long range, which is the inverse of the crystal's electronic permittivity, and is half way between at 0.4 Å.", "At each structure's end our DFT code searched for a lower electronic state, with the net spin free. The atoms were held in that search, so it can miss a state that is lower only once they have moved. For the states that count it found none more than 0.03 eV lower.", "With r²SCAN, VASP also relaxed the states that are stable or nearly so in a larger supercell, of 140 atoms whose images lie 13.6 Å apart, and corrected them likewise. That changed their energies by −0.18 eV at +2. In that cell they and the perfect crystal were last relaxed with four k-points in place of one, which by itself changed their energies by up to 0.01 eV. DD-RSH-CAM wasn't run in that cell, and its energies at those charges are given the same changes. Any other charge takes the change of the nearest one that was repeated.", "As the Fermi level rises through the gap, the defect's charge goes from +2 to +1, then 0. (+2/+1) is shallow: no deeper state of its electron was found, and a hydrogen-like model with a calculated band mass of 0.062 free-electron masses binds it by roughly 0.021 eV. (+1/0) is shallow: no deeper state of its electron was found, and a hydrogen-like model with a calculated band mass of 0.062 free-electron masses binds it by under 0.01 eV. No negative state was found to be stable in the gap.", "Counting from the valence-band top, the study from r²SCAN's energies, in HSE06's gap of 0.7 eV, has (+2/+1) shallow, about 0.021 eV from the conduction-band bottom by a hydrogen-like model; (+1/0) shallow, under 0.01 eV from the conduction-band bottom by a hydrogen-like model.", "In DD-RSH-CAM some of the charge is in a band at a charge of +1, so that state is left out.", "The defect's own relaxation in DD-RSH-CAM gained 0.00 eV at +2.", "These further numbers aren't settled. A state at a charge of +1 isn't counted, since some of the charge is in a band. If it is counted, then by DD-RSH-CAM's own states, at +2 and +1, (+2/+1) lies 0.81 eV inside the conduction band. The energy of so spread an electron depends on the cell. At its one k-point, the perfect crystal's lowest empty level lies 1.47 eV above the conduction-band bottom, and the electron gains up to 0.24 eV by exchange with itself.", "A shallow level's depth isn't the hybrid's own, since the model takes the mass and permittivity that the study in r²SCAN used."]}, "run_times": ["HSE06 single point, with a search for lower states, in our DFT code (72 atoms): 283 s on 8 vCPUs (AMD EPYC).", "HSE06 relaxation, with a search for lower states, in our DFT code, 3 runs (72 atoms): 118 to 1,713 s each on 8 vCPUs (AMD EPYC, Intel Xeon).", "HSE06 band edges of the host in our DFT code (4 atoms): 7 s on 16 vCPUs (AMD EPYC).", "HSE06 relaxation of the host's own cell in our DFT code (4 atoms): 11 s on 8 vCPUs (AMD EPYC).", "DD-RSH-CAM single point, with a search for lower states, in our DFT code (72 atoms): 389 s on 8 vCPUs (AMD EPYC).", "DD-RSH-CAM relaxation, with a search for lower states, in our DFT code, 3 runs (72 atoms): 257 to 886 s each on 8 vCPUs (AMD EPYC, Intel Xeon).", "DD-RSH-CAM band edges of the host in our DFT code, 2 runs (4 atoms): 10 to 19 s each on 16 vCPUs (AMD EPYC, Intel Xeon).", "DD-RSH-CAM relaxation of the host's own cell in our DFT code (4 atoms): 12 s on 8 vCPUs (AMD EPYC).", "HSE06 single point of a reference in our DFT code, 2 runs (2 atoms): 6 to 8 s each on 8 vCPUs (AMD EPYC).", "r²SCAN single point, with a search for lower states, in our DFT code, 2 runs (72 atoms): 37 to 39 s each on 8 vCPUs (AMD EPYC).", "r²SCAN single point of a reference in our DFT code, 2 runs (2 atoms): 3 to 5 s each on 8 vCPUs (AMD EPYC)."]}